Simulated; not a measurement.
{"step": "PF3* → PF2* + F*", "face": "CoSi₂(110)", "about": "Part of a network of reactions for the thermal atomic layer deposition of CoSi2 on itself. The slab was cut from the crystal at rev-vdW-DF2's lattice (a = 5.349 Å), and is 7.6 Å thick, with its lowest 60% of atoms held and Co and Si outermost. In rev-vdW-DF2 its surface energy is 16% above that of the lowest face that was tried, (111), at chemical potentials midway between those of the film's equilibria with its two neighbouring solids. In rev-vdW-DF2's tests of this slab with Cl, CO and an adatom, a finer k-mesh than the energies' moved an energy of adsorption by up to 0.03 eV (1.8%), a wider cell (where the site was the same) by 0.02 eV (1.3%), and more held layers by 0.03 eV (1.8%), where the percentages are of those energies' mean size.", "method": "Plane-wave PAW DFT in our DFT code. rev-vdW-DF2 made the structures and vibrations, from starts that learned potentials proposed, and r²SCAN+rVV10, optB88-vdW and RPBE are single points on those structures. optB88-vdW is close kin to rev-vdW-DF2, so their agreement shows little, and RPBE has no dispersion, so it binds large fragments too weakly. A star marks what is adsorbed. Each fragment is alone in its cell on a clean face, where a film that grows is crowded and rough. Energies are electronic, with no zero-point energy unless they say so. The slab is Co30Si60, with its lowest 54 atoms held, in a cell of 1.21 nm² by 25 Å, with a dipole correction. Its k-mesh is 2×2 shifted for structures and 3×3 shifted for energies, which are extrapolated from a Gaussian smearing of 0.2 eV. Each energy had a search for lower electronic states. rev-vdW-DF2's also tested for a magnet, and the other methods have spin only where it found one. Wavenumbers are with the slab held still, so by the reduced mass the stretch of a bond to one of its atoms is too low, by up to about half where that atom is much the lighter. Reactants and products are each at their lowest found, and apart, from runs that aren't among those timed here. Free molecules and solids were relaxed in rev-vdW-DF2 too, in cells and meshes of their own, and each method has one cutoff for them and the slab. Atoms count as bonded within 1.22 times the sum of their covalent radii plus 0.1 Å, and hollows of different stacking aren't told apart.", "search": "The learned potential PET-MAD began 18 scans and 40 guesses with the bonds half made, and refined the lowest, which it also tried at 24 other places. Another learned potential climbed from 32 copies of the lowest tops. DFT tried 3 of the lowest paths, and a lower one may exist. Moves between sites and conformers are taken to be faster than the step. One calculator jumped between all these structures, which is the likely cause of any warning on its trajectory's energy.", "known_errors": ["Against 15 barriers of small molecules on Ru, Rh, Ir and NiAl, derived from measurements (three are those of functionals that match molecular beams, one of them RPBE), the mean absolute error was 0.41 eV (46% of the mean size) in rev-vdW-DF2, 0.50 (55%) in r²SCAN+rVV10, 0.35 (39%) in optB88-vdW and 0.16 (18%) in RPBE. On average rev-vdW-DF2 put the 7 from the gas 0.56 eV (77%) too low, the 5 splittings on the surface 0.29 eV (31%) too low and the 3 recombinations 0.28 eV (22%) too high. In rev-vdW-DF2, 29 differences between them of over 0.2 eV (0.87 on average) were 58% off, and 86% had the right sign. So rev-vdW-DF2 missed our pass mark (0.2 eV and 25%, with differences under 50% off and 85% right in sign). RPBE met it. Trends between faces are barely tested. No measured case had a halogen, a precursor or a large ligand, or was on Mo or a silicide.", "A random 162 steps were searched again on PET-MAD alone, about three times as hard and from another seed. In rev-vdW-DF2 its top was over 0.1 eV lower (about 14% of a typical barrier) in 24, and that much higher in 11. Only 10 of the lower ones were converged saddles that lead to the products, and those were at most 0.5 eV lower.", "As a test of the program alone, VASP made r²SCAN+rVV10 single points on the same structures for 1099 steps of smaller fragments without spin. Its barriers differed from our DFT code's by a mean 0.004 eV (0.6% of their mean size), and by at most 0.03."], "outcome": "The top is a saddle that was converged on DFT's forces, with a negative curvature along its mode. DFT relaxations from its two sides gave the structures before and after it. Those could stop at 0.05 eV/Å, so either may be a shelf and no true minimum.", "top_above_the_reactants_eV": {"rev-vdW-DF2": 0.87, "r²SCAN+rVV10": 0.93, "optB88-vdW": 0.89, "RPBE": 0.99, "range": "0.12 eV, 13% of their mean size (0.06 eV without RPBE)"}, "top_above_the_free_molecule_eV": {"rev-vdW-DF2": -0.58, "r²SCAN+rVV10": -0.86, "optB88-vdW": -0.58, "RPBE": 0.05, "range": "0.91 eV, 176% of their mean size (0.28 eV without RPBE)", "signs": "differ, but only by RPBE's"}, "reaction_energy_eV": {"rev-vdW-DF2": 0.03, "r²SCAN+rVV10": 0.01, "optB88-vdW": 0.02, "RPBE": 0.13, "range": "0.12 eV, of values near zero (0.02 eV without RPBE)", "signs": "too near zero to tell"}, "rates": {"about": "By transition-state theory, at kT/h over the highest in free energy of the top and the two sides, with no tunnelling, diffusion or count of equivalent paths. Where two fragments meet, a constant is per site, and is to be multiplied by both coverages. The adsorbate's atoms vibrate harmonically on a rigid slab, with imaginary modes and those under 50 cm⁻¹ raised to that, which understates the entropy of what is loosely bound.", "°C": [200, 300, 400], "forward": {"rev-vdW-DF2_zero_point_change_to_the_top_eV": -0.04, "rev-vdW-DF2_prefactor_over_the_top_at_300_°C_per_s": "2.9e+12", "log10_rate_constant_per_s": {"rev-vdW-DF2": [3.6, 5.1, 6.3], "r²SCAN+rVV10": [3.0, 4.7, 5.9], "optB88-vdW": [3.4, 5.0, 6.1], "RPBE": [2.3, 4.1, 5.4], "range": [1.3, 1.0, 0.9], "range_without_RPBE": [0.6, 0.4, 0.4]}}, "backward": {"rev-vdW-DF2_zero_point_change_to_the_top_eV": -0.01, "rev-vdW-DF2_prefactor_over_the_top_at_300_°C_per_s": "3.6e+12", "log10_rate_constant_per_s": {"rev-vdW-DF2": [3.6, 5.2, 6.3], "r²SCAN+rVV10": [2.9, 4.6, 5.8], "optB88-vdW": [3.3, 5.0, 6.1], "RPBE": [3.5, 5.1, 6.2], "range": [0.7, 0.6, 0.5], "range_without_RPBE": [0.7, 0.6, 0.5]}}, "from_the_gas": {"about": "Of an ideal gas that is trapped at every collision, and then either leaves or takes this step, on 15 sites a nm².", "collisions_per_site_and_s_at_10_Pa": [8600.0, 7800.0, 7200.0], "log10_chance_per_collision": {"rev-vdW-DF2": [0.0, -0.1, -0.3], "r²SCAN+rVV10": [0.0, 0.0, 0.0], "optB88-vdW": [0.0, -0.1, -0.3], "RPBE": [-5.2, -5.0, -4.7], "range": [5.2, 5.0, 4.7], "range_without_RPBE": [0.0, 0.1, 0.3]}}}, "in_rev-vdW-DF2": {"apart": {"PF3*": "P to 1 Co", "F*": "F to 1 Si", "PF2*": "P to 1 Co and 1 Si"}, "along_the_path": {"before": {"eV_against_the_top_on_the_structures_mesh": -0.86, "parting_P2–F3_Å": 1.58, "bonded": "P to 1 Co"}, "top": {"eV_against_the_top_on_the_structures_mesh": 0.0, "parting_P2–F3_Å": 2.02, "bonded": "P to 1 Co and 1 Si; F to 1 Si"}, "after": {"eV_against_the_top_on_the_structures_mesh": -0.37, "parting_P2–F3_Å": 3.02, "bonded": "P to 1 Co; F to 1 Si"}}, "at_the_top": {"bonds_to_the_slab_Å": {"P2–Co(s)": [2.0], "P2–Si(s)": [2.77], "F3–Si(s)": [1.86]}, "own_bonds_Å": {"F1–P2": 1.58, "P2–F3": 2.02, "P2–F4": 1.58}, "bader_charge_e": -0.49, "bader_charges_e": {"F1": -0.78, "P2": 1.88, "F3": -0.81, "F4": -0.78}, "work_function_eV": {"clean": 5.09, "with_it": 5.05}, "d_band_centre_of_the_bonded_atoms_when_clean_eV": -1.17, "largest_move_of_a_slab_atom_Å": 0.22, "wavenumbers_cm-1": "206i 55 91 97 179 224 245 278 386 463 815 838", "structure_Å": "F1 0.00 0.00 2.99; P2 1.23 -0.29 2.05; F3 0.52 -2.15 1.72; F4 2.16 -0.90 3.17; Co(s) 1.63 0.19 0.15; Si(s) 1.12 -2.11 -0.04"}}, "notes": ["No barrier was sought between the gas and its adsorbed state."], "run_times": ["a search for a fragment's poses with the learned potential PET-MAD (94 atoms): 1,124 s on 16 vCPUs (AMD EPYC).", "a search for a step's saddles with the learned potential PET-MAD (94 atoms): 1,779 s on 16 vCPUs (AMD EPYC).", "rev-vdW-DF2 search for a saddle and its ends in our DFT code, with the learned potential PET-MAD choosing the steps, 2 runs (94 atoms): 548 to 753 s each on 16 vCPUs (AMD EPYC, Intel Xeon).", "rev-vdW-DF2 relaxation of a slab in our DFT code (90 atoms): 25 s on 16 vCPUs (AMD EPYC).", "rev-vdW-DF2 single point on a slab in our DFT code, with a search for lower electronic states, 3 runs (90 to 94 atoms): 59 to 470 s each on 16 vCPUs (AMD EPYC, Intel Xeon).", "r²SCAN+rVV10 single point on a slab in our DFT code, with a search for lower electronic states, 2 runs (90 to 94 atoms): 132 to 195 s each on 16 vCPUs (AMD EPYC).", "optB88-vdW single point on a slab in our DFT code, with a search for lower electronic states, 2 runs (90 to 94 atoms): 100 to 154 s each on 16 vCPUs (Intel Xeon).", "RPBE single point on a slab in our DFT code, with a search for lower electronic states, 2 runs (90 to 94 atoms): 38 to 141 s each on 16 vCPUs (AMD EPYC, Intel Xeon).", "searches for saddles and their ends with a learned potential, and not DFT (94 atoms): 22 s on one shared H100.", "rev-vdW-DF2 force constants of an adsorbate by finite differences in our DFT code (94 atoms): 384 s on 16 vCPUs (Intel Xeon)."]}